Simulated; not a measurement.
{"series": "H going under tetragonal MoSi₂(112)", "what_changes": "the coverage", "about": "These values are gathered from the members' own records, and the series may have further members that aren't given here. A pair of members is compared in the methods that have both. The methods disagree on it if two put it in opposite orders, each by more than any stated margin, and it's otherwise too close to tell if one is within that margin. Signs are counted likewise. A percentage is null where the mean size is within the margin. Agreement between methods doesn't show that they're right.", "quantities": [{"quantity": "the shallow state's energy over that on the face, in eV", "methods_and_checks": ["Plane-wave PAW DFT in VASP 6.6.1, with its usual datasets at 450 eV. rev-vdW-DF2 made the structures, from the proposals of the learned potential PET-MAD. RPBE, BEEF-vdW and r²SCAN+rVV10 are single points on those, with all lengths scaled to each one's own lattice. The face is an ideal one, in a small cell with no other defect, and energies are electronic unless they say otherwise. The shallow zone is the first 2 to 3 Å under the face, and the deep one the next as many. The values are for one atom going under, while any others stay on the face. Our check against measurements, mostly quoted ones, had only lone atoms in pure metals, with no halogen and only two on a lattice site. It added the interstitials' zero-point energies. For the deepest H's energy against the enthalpy of solution in the bulk, in 14 cases (H), rev-vdW-DF2 was off by a mean 0.11 eV (24% of their mean size), and by 21% in the changes between them, which met our mark. The first figure is 42% in RPBE, 52% in BEEF-vdW and 23% in r²SCAN+rVV10. For the face's state against the deepest, beside the enthalpy of segregation, in 15 cases (C, S, Si and H), rev-vdW-DF2 was off by a mean 0.29 eV (23% of their mean size), and by 56% in the changes between them, which missed our mark. The first figure is 25% in RPBE, 25% in BEEF-vdW and 30% in r²SCAN+rVV10. Those on a lattice site were off by 0.70 eV (50%) and 0.75 eV (79%), against measurements that we had marked beforehand as weak. For the barriers against measured ones, most of which are of diffusion in the bulk and were set beside the inner hop's, in 15 cases (C, H, N and O), rev-vdW-DF2 was off by a mean 0.24 eV (18% of their mean size), and by 34% in the changes between them, which missed our mark. The first figure is 17% in RPBE, 19% in BEEF-vdW and 19% in r²SCAN+rVV10."], "members": [{"member": "1.2 on each nm²", "rev-vdW-DF2": 1.22, "RPBE": 1.3, "BEEF-vdW": 1.38, "r²SCAN+rVV10": 1.36}, {"member": "9.7 on each nm²", "note": "The top before the deep state has a minimum on its inner side that lies 0.12 eV under that side's state, so the barrier from there is that much higher.", "rev-vdW-DF2": 1.06, "RPBE": 1.08, "BEEF-vdW": 1.12, "r²SCAN+rVV10": 1.16}], "agreement": {"margin": 0.05, "all methods": {"on_each_member's_sign": {"agree": 2, "disagree": 0}, "on_each_pair's_order": {"agree": 1, "disagree": 0}}, "RPBE against rev-vdW-DF2": {"on_each_member's_sign": {"agree": 2, "disagree": 0}, "on_each_pair's_order": {"agree": 1, "disagree": 0}, "mean_difference": 0.05, "mean_absolute_difference_as_percent_of_the_mean_size": 4.4, "mean_absolute_difference_in_changes_between_members_as_percent_of_their_mean_size": 37.5}, "BEEF-vdW against rev-vdW-DF2": {"on_each_member's_sign": {"agree": 2, "disagree": 0}, "on_each_pair's_order": {"agree": 1, "disagree": 0}, "mean_difference": 0.11, "mean_absolute_difference_as_percent_of_the_mean_size": 9.6, "mean_absolute_difference_in_changes_between_members_as_percent_of_their_mean_size": 62.5}, "r²SCAN+rVV10 against rev-vdW-DF2": {"on_each_member's_sign": {"agree": 2, "disagree": 0}, "on_each_pair's_order": {"agree": 1, "disagree": 0}, "mean_difference": 0.12, "mean_absolute_difference_as_percent_of_the_mean_size": 10.5, "mean_absolute_difference_in_changes_between_members_as_percent_of_their_mean_size": 25.0}}}, {"quantity": "the deep state's energy over that on the face, in eV", "methods_and_checks": ["Plane-wave PAW DFT in VASP 6.6.1, with its usual datasets at 450 eV. rev-vdW-DF2 made the structures, from the proposals of the learned potential PET-MAD. RPBE, BEEF-vdW and r²SCAN+rVV10 are single points on those, with all lengths scaled to each one's own lattice. The face is an ideal one, in a small cell with no other defect, and energies are electronic unless they say otherwise. The shallow zone is the first 2 to 3 Å under the face, and the deep one the next as many. The values are for one atom going under, while any others stay on the face. Our check against measurements, mostly quoted ones, had only lone atoms in pure metals, with no halogen and only two on a lattice site. It added the interstitials' zero-point energies. For the deepest H's energy against the enthalpy of solution in the bulk, in 14 cases (H), rev-vdW-DF2 was off by a mean 0.11 eV (24% of their mean size), and by 21% in the changes between them, which met our mark. The first figure is 42% in RPBE, 52% in BEEF-vdW and 23% in r²SCAN+rVV10. For the face's state against the deepest, beside the enthalpy of segregation, in 15 cases (C, S, Si and H), rev-vdW-DF2 was off by a mean 0.29 eV (23% of their mean size), and by 56% in the changes between them, which missed our mark. The first figure is 25% in RPBE, 25% in BEEF-vdW and 30% in r²SCAN+rVV10. Those on a lattice site were off by 0.70 eV (50%) and 0.75 eV (79%), against measurements that we had marked beforehand as weak. For the barriers against measured ones, most of which are of diffusion in the bulk and were set beside the inner hop's, in 15 cases (C, H, N and O), rev-vdW-DF2 was off by a mean 0.24 eV (18% of their mean size), and by 34% in the changes between them, which missed our mark. The first figure is 17% in RPBE, 19% in BEEF-vdW and 19% in r²SCAN+rVV10."], "members": [{"member": "1.2 on each nm²", "rev-vdW-DF2": 1.44, "RPBE": 1.52, "BEEF-vdW": 1.6, "r²SCAN+rVV10": 1.6}, {"member": "9.7 on each nm²", "note": "The top before the deep state has a minimum on its inner side that lies 0.12 eV under that side's state, so the barrier from there is that much higher.", "rev-vdW-DF2": 1.19, "RPBE": 1.2, "BEEF-vdW": 1.23, "r²SCAN+rVV10": 1.27}], "agreement": {"margin": 0.05, "all methods": {"on_each_member's_sign": {"agree": 2, "disagree": 0}, "on_each_pair's_order": {"agree": 1, "disagree": 0}}, "RPBE against rev-vdW-DF2": {"on_each_member's_sign": {"agree": 2, "disagree": 0}, "on_each_pair's_order": {"agree": 1, "disagree": 0}, "mean_difference": 0.045, "mean_absolute_difference_as_percent_of_the_mean_size": 3.4, "mean_absolute_difference_in_changes_between_members_as_percent_of_their_mean_size": 28.0}, "BEEF-vdW against rev-vdW-DF2": {"on_each_member's_sign": {"agree": 2, "disagree": 0}, "on_each_pair's_order": {"agree": 1, "disagree": 0}, "mean_difference": 0.1, "mean_absolute_difference_as_percent_of_the_mean_size": 7.6, "mean_absolute_difference_in_changes_between_members_as_percent_of_their_mean_size": 48.0}, "r²SCAN+rVV10 against rev-vdW-DF2": {"on_each_member's_sign": {"agree": 2, "disagree": 0}, "on_each_pair's_order": {"agree": 1, "disagree": 0}, "mean_difference": 0.12, "mean_absolute_difference_as_percent_of_the_mean_size": 9.1, "mean_absolute_difference_in_changes_between_members_as_percent_of_their_mean_size": 32.0}}}, {"quantity": "the barrier from the face to the shallow state, in eV", "methods_and_checks": ["Plane-wave PAW DFT in VASP 6.6.1, with its usual datasets at 450 eV. rev-vdW-DF2 made the structures, from the proposals of the learned potential PET-MAD. RPBE, BEEF-vdW and r²SCAN+rVV10 are single points on those, with all lengths scaled to each one's own lattice. The face is an ideal one, in a small cell with no other defect, and energies are electronic unless they say otherwise. The shallow zone is the first 2 to 3 Å under the face, and the deep one the next as many. The values are for one atom going under, while any others stay on the face. Our check against measurements, mostly quoted ones, had only lone atoms in pure metals, with no halogen and only two on a lattice site. It added the interstitials' zero-point energies. For the deepest H's energy against the enthalpy of solution in the bulk, in 14 cases (H), rev-vdW-DF2 was off by a mean 0.11 eV (24% of their mean size), and by 21% in the changes between them, which met our mark. The first figure is 42% in RPBE, 52% in BEEF-vdW and 23% in r²SCAN+rVV10. For the face's state against the deepest, beside the enthalpy of segregation, in 15 cases (C, S, Si and H), rev-vdW-DF2 was off by a mean 0.29 eV (23% of their mean size), and by 56% in the changes between them, which missed our mark. The first figure is 25% in RPBE, 25% in BEEF-vdW and 30% in r²SCAN+rVV10. Those on a lattice site were off by 0.70 eV (50%) and 0.75 eV (79%), against measurements that we had marked beforehand as weak. For the barriers against measured ones, most of which are of diffusion in the bulk and were set beside the inner hop's, in 15 cases (C, H, N and O), rev-vdW-DF2 was off by a mean 0.24 eV (18% of their mean size), and by 34% in the changes between them, which missed our mark. The first figure is 17% in RPBE, 19% in BEEF-vdW and 19% in r²SCAN+rVV10."], "members": [{"member": "1.2 on each nm²", "rev-vdW-DF2": 1.69, "RPBE": 1.78, "BEEF-vdW": 1.88, "r²SCAN+rVV10": 1.89}, {"member": "9.7 on each nm²", "note": "The top before the deep state has a minimum on its inner side that lies 0.12 eV under that side's state, so the barrier from there is that much higher.", "rev-vdW-DF2": 1.44, "RPBE": 1.48, "BEEF-vdW": 1.53, "r²SCAN+rVV10": 1.6}], "agreement": {"margin": 0.05, "all methods": {"on_each_member's_sign": {"agree": 2, "disagree": 0}, "on_each_pair's_order": {"agree": 1, "disagree": 0}}, "RPBE against rev-vdW-DF2": {"on_each_member's_sign": {"agree": 2, "disagree": 0}, "on_each_pair's_order": {"agree": 1, "disagree": 0}, "mean_difference": 0.065, "mean_absolute_difference_as_percent_of_the_mean_size": 4.2, "mean_absolute_difference_in_changes_between_members_as_percent_of_their_mean_size": 20.0}, "BEEF-vdW against rev-vdW-DF2": {"on_each_member's_sign": {"agree": 2, "disagree": 0}, "on_each_pair's_order": {"agree": 1, "disagree": 0}, "mean_difference": 0.14, "mean_absolute_difference_as_percent_of_the_mean_size": 8.9, "mean_absolute_difference_in_changes_between_members_as_percent_of_their_mean_size": 40.0}, "r²SCAN+rVV10 against rev-vdW-DF2": {"on_each_member's_sign": {"agree": 2, "disagree": 0}, "on_each_pair's_order": {"agree": 1, "disagree": 0}, "mean_difference": 0.18, "mean_absolute_difference_as_percent_of_the_mean_size": 11.5, "mean_absolute_difference_in_changes_between_members_as_percent_of_their_mean_size": 16.0}}}, {"quantity": "the barrier from the shallow state to the deep state, in eV", "methods_and_checks": ["Plane-wave PAW DFT in VASP 6.6.1, with its usual datasets at 450 eV. rev-vdW-DF2 made the structures, from the proposals of the learned potential PET-MAD. RPBE, BEEF-vdW and r²SCAN+rVV10 are single points on those, with all lengths scaled to each one's own lattice. The face is an ideal one, in a small cell with no other defect, and energies are electronic unless they say otherwise. The shallow zone is the first 2 to 3 Å under the face, and the deep one the next as many. The values are for one atom going under, while any others stay on the face. Our check against measurements, mostly quoted ones, had only lone atoms in pure metals, with no halogen and only two on a lattice site. It added the interstitials' zero-point energies. For the deepest H's energy against the enthalpy of solution in the bulk, in 14 cases (H), rev-vdW-DF2 was off by a mean 0.11 eV (24% of their mean size), and by 21% in the changes between them, which met our mark. The first figure is 42% in RPBE, 52% in BEEF-vdW and 23% in r²SCAN+rVV10. For the face's state against the deepest, beside the enthalpy of segregation, in 15 cases (C, S, Si and H), rev-vdW-DF2 was off by a mean 0.29 eV (23% of their mean size), and by 56% in the changes between them, which missed our mark. The first figure is 25% in RPBE, 25% in BEEF-vdW and 30% in r²SCAN+rVV10. Those on a lattice site were off by 0.70 eV (50%) and 0.75 eV (79%), against measurements that we had marked beforehand as weak. For the barriers against measured ones, most of which are of diffusion in the bulk and were set beside the inner hop's, in 15 cases (C, H, N and O), rev-vdW-DF2 was off by a mean 0.24 eV (18% of their mean size), and by 34% in the changes between them, which missed our mark. The first figure is 17% in RPBE, 19% in BEEF-vdW and 19% in r²SCAN+rVV10."], "members": [{"member": "1.2 on each nm²", "rev-vdW-DF2": 0.3, "RPBE": 0.29, "BEEF-vdW": 0.29, "r²SCAN+rVV10": 0.31}, {"member": "9.7 on each nm²", "note": "The top before the deep state has a minimum on its inner side that lies 0.12 eV under that side's state, so the barrier from there is that much higher.", "rev-vdW-DF2": 0.34, "RPBE": 0.33, "BEEF-vdW": 0.31, "r²SCAN+rVV10": 0.34}], "agreement": {"margin": 0.05, "all methods": {"on_each_member's_sign": {"agree": 2, "disagree": 0}, "on_each_pair's_order": {"agree": 0, "disagree": 0, "too_close_to_tell": 1}}, "RPBE against rev-vdW-DF2": {"on_each_member's_sign": {"agree": 2, "disagree": 0}, "on_each_pair's_order": {"agree": 0, "disagree": 0, "too_close_to_tell": 1}, "mean_difference": -0.01, "mean_absolute_difference_as_percent_of_the_mean_size": 3.1, "mean_absolute_difference_in_changes_between_members_as_percent_of_their_mean_size": null}, "BEEF-vdW against rev-vdW-DF2": {"on_each_member's_sign": {"agree": 2, "disagree": 0}, "on_each_pair's_order": {"agree": 0, "disagree": 0, "too_close_to_tell": 1}, "mean_difference": -0.02, "mean_absolute_difference_as_percent_of_the_mean_size": 6.3, "mean_absolute_difference_in_changes_between_members_as_percent_of_their_mean_size": null}, "r²SCAN+rVV10 against rev-vdW-DF2": {"on_each_member's_sign": {"agree": 2, "disagree": 0}, "on_each_pair's_order": {"agree": 0, "disagree": 0, "too_close_to_tell": 1}, "mean_difference": 0.005, "mean_absolute_difference_as_percent_of_the_mean_size": 1.6, "mean_absolute_difference_in_changes_between_members_as_percent_of_their_mean_size": null}}}]}